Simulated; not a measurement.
{"formula": "K3PtF7", "space_group": "P4/mbm", "property": "relaxed structure and formation energy", "method": {"name": "r²SCAN", "program": "our DFT code", "known_error": "On oxides and halides in our tests, it missed measured formation enthalpies by 0.07 eV per atom and volumes by 1% on average. Its competing phases and elements may have used any of our builds. Put on one zero, their energies agreed within 0.13 meV per atom in nine of ten, but about one magnetic run in fifty ended in another state."}, "notes": ["A learned potential took the relaxation's first steps, and DFT finished it. No distortion of lower symmetry was looked for, except any that an order of spins or orbitals brings, so the crystal may be unstable against one.", "The values with spin–orbit coupling rest on a further run, with no atom moved. All the others leave it out. In our tests on six compounds, our DFT code and VASP differed by 0.01 eV per atom on average in the coupling's effect on the formation energy.", "The hull is built from a list of measured and predicted phases of these elements, in the same method. Most of those were relaxed by a learned potential and then loosely by DFT, which in a few left the potential's cell as it was.", "In our tests the cohesive energies of 22 transition metals missed by 0.4 eV per atom on average, and a compound carries its elements' errors in proportion.", "A label such as K1 counts that element's sites, in the structure's order.", "The formation energy is relative to bcc K, fcc Pt and F₂ molecules.", "Our list of phases has no other structure of this formula, so none was compared.", "In our tests on compounds of Rh, Ir, Pd, Pt or Au with oxygen or a halogen, the gap in r²SCAN was typically 30 to 50% narrower than HSE06's, which may itself be too wide.", "With spin–orbit coupling a gap in r²SCAN is usually too narrow, so it needn't be nearer the real one than the gap without."], "structure": {"cell": {"a": 7.841, "c": 5.754}, "sites": [["K", "2a", 0, 0, 0], ["K", "4h", 0.1866, 0.6866, 0.5], ["Pt", "2d", 0, 0.5, 0], ["F", "2b", 0, 0, 0.5], ["F", "4g", 0.1749, 0.6749, 0], ["F", "8k", 0.3824, 0.8824, 0.2493]], "relaxed_in": "r²SCAN", "before_relaxation": {"source": "a calculated one from the Alexandria database", "space_group": "P4/mbm", "cell": {"a": 8.041, "c": 5.865}, "sites": [["K", "2a", 0, 0, 0], ["K", "4h", 0.1883, 0.6883, 0.5], ["Pt", "2d", 0, 0.5, 0], ["F", "2b", 0, 0, 0.5], ["F", "4g", 0.1736, 0.6736, 0], ["F", "8k", 0.3832, 0.8832, 0.2484]]}}, "values": {"formation_energy_eV_per_atom": -2.461, "energy_above_hull_meV_per_atom": 22, "cohesive_energy_eV_per_atom": 3.77, "band_gap_eV": 3.29, "gap_is_direct": false, "least_direct_gap_eV": 3.32, "density_g_per_cm3": 4.18, "volume_Å3_per_atom": 16.08, "magnetic_order": "none", "formation_energy_with_spin_orbit_eV_per_atom": -2.473, "band_gap_with_spin_orbit_eV": 3.12, "least_direct_gap_with_spin_orbit_eV": 3.12, "dimensions_of_bonding": 3, "is_polar": false, "nearest_neighbours_Å": {"Pt–F": 1.94, "K–F": 2.61}, "neighbours": {"K1": "6 F (2 at 2.88 and 4 at 2.89 Å) [KF₆ octahedron; 8 more F at 3.45 Å]", "K2": "10 F at 2.61 to 2.88 Å", "Pt": "6 F at 1.94 Å [PtF₆ octahedron, angles 85 to 95°]", "F1": "6 K (4 at 2.86 and 2 at 2.88 Å)", "F2": "1 Pt at 1.94 Å and 4 K (2 at 2.88 and 2 at 2.89 Å)", "F3": "1 Pt at 1.94 Å and 3 K (1 at 2.61 and 2 at 2.84 Å)"}, "shortest_distances_of_other_pairs_Å": {"K–Pt": 3.54}, "lowest_mixture_of_other_formulas": [{"formula": "K2PtF6", "space_group": "P-3m1", "share_of_atoms": 0.818, "formation_energy_eV_per_atom": -2.384, "structure_is_from": "the Materials Project"}, {"formula": "KF", "space_group": "Fm-3m", "share_of_atoms": 0.182, "formation_energy_eV_per_atom": -2.929, "structure_is_from": "the Materials Project"}], "energy_above_that_mixture_meV_per_atom": 22}, "notes_on_the_results": {"notes": ["The relaxed crystal is itself among the listed phases, one from Alexandria.", "No moments survive from a start with parallel spins.", "The band gap is indirect, from M to A. The least direct gap lies at Z."]}, "run_times": {"relaxation_and_ground_state": ["The learned potential PET-MAD, first guess at the structure, which DFT may not use (22 atoms): 14 s on 4 vCPUs (AMD EPYC).", "Our DFT code, r²SCAN single point, 3 runs (22 atoms): from 14 s (16 k-points) to 37 s (175 k-points) on 4 vCPUs (Intel Xeon), summing to 83 s.", "Our DFT code, r²SCAN relaxation (22 atoms, 24 k-points, 4 steps): 21 s on 4 vCPUs (Intel Xeon).", "Our DFT code, r²SCAN single point with band energies (22 atoms, 24 k-points, bands at 40 k-points): 11 s on 16 vCPUs (Intel Xeon).", "Our DFT code, r²SCAN single point with band energies (22 atoms, 24 k-points, bands at 9 k-points): 22 s on 4 vCPUs (Intel Xeon).", "Our DFT code, r²SCAN+SOC single point with band energies, 2 runs (22 atoms, 16 k-points): 23 s (bands at 11 k-points) and 27 s (with a search for the band edges over many further k-points) on 16 vCPUs (Intel Xeon).", "Together these used 26 vCPU-minutes."]}}